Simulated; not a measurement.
{"series": "Ions by the loss of Cl from MCl(NCO), in the gas", "what_changes": "the central atom, M", "about": "These values are gathered from the members' own records, and the series may have further members that aren't given here. A pair of members is compared in the methods that have both. The methods disagree on it if two put it in opposite orders, each by more than any stated margin, and it's otherwise too close to tell if one is within that margin. Signs are counted likewise. A percentage is null where the mean size is within the margin. Agreement between methods doesn't show that they're right.", "quantities": [{"quantity": "the threshold at 0 K of dissociative attachment, with the electron on what is lost, in eV", "methods_and_checks": ["A threshold is the least energy that an electron has to bring for the parts at rest, with no barrier or resonance calculated, and a negative one means that the step gives out energy. Single points in PySCF, in a triple-zeta basis with diffuse functions (quadruple zeta for CCSD(T)), on ωB97X-D3(BJ) structures, with a shared spin–orbit shift and, unless the value is vertical, zero-point energy. A member may never have been made. Each ion has the lowest form that any start reached. Other isomers weren't searched for, and may lie lower. Thresholds of attachment aren't checked against measurements."], "members": [{"member": "e⁻ + MgCl(NCO) → Mg(NCO) + Cl⁻", "ωB97M-V": 1.25, "PBE0-D3(BJ)": 1.1, "r²SCAN-D4": 1.13, "B2GP-PLYP-D3(BJ)": 1.17, "CCSD(T)": 1.24}, {"member": "e⁻ + AlCl(NCO) → Al(NCO) + Cl⁻", "ωB97M-V": -0.68, "PBE0-D3(BJ)": -0.35, "r²SCAN-D4": -0.18, "B2GP-PLYP-D3(BJ)": -0.45, "CCSD(T)": -0.51}, {"member": "e⁻ + SiCl(NCO) → Si(NCO) + Cl⁻", "ωB97M-V": 0.94, "PBE0-D3(BJ)": 0.86, "r²SCAN-D4": 0.84, "B2GP-PLYP-D3(BJ)": 0.88, "CCSD(T)": 0.89}, {"member": "e⁻ + SeCl(NCO) → Se(NCO) + Cl⁻", "ωB97M-V": -1.11, "PBE0-D3(BJ)": -1.0, "r²SCAN-D4": -1.05, "B2GP-PLYP-D3(BJ)": -1.1, "CCSD(T)": -1.06}, {"member": "e⁻ + TeCl(NCO) → Te(NCO) + Cl⁻", "ωB97M-V": -1.06, "PBE0-D3(BJ)": -0.94, "r²SCAN-D4": -1.0, "B2GP-PLYP-D3(BJ)": -1.03, "CCSD(T)": -0.99}], "agreement": {"margin": 0.05, "all methods": {"on_each_member's_sign": {"agree": 5, "disagree": 0}, "on_each_pair's_order": {"agree": 9, "disagree": 0, "too_close_to_tell": 1}}, "PBE0-D3(BJ) against ωB97M-V": {"on_each_member's_sign": {"agree": 5, "disagree": 0}, "on_each_pair's_order": {"agree": 9, "disagree": 0, "too_close_to_tell": 1}, "mean_difference": 0.066, "mean_absolute_difference_as_percent_of_the_mean_size": 15.7, "mean_absolute_difference_in_changes_between_members_as_percent_of_their_mean_size": 17.3}, "r²SCAN-D4 against ωB97M-V": {"on_each_member's_sign": {"agree": 5, "disagree": 0}, "on_each_pair's_order": {"agree": 9, "disagree": 0, "too_close_to_tell": 1}, "mean_difference": 0.08, "mean_absolute_difference_as_percent_of_the_mean_size": 16.7, "mean_absolute_difference_in_changes_between_members_as_percent_of_their_mean_size": 20.8}, "B2GP-PLYP-D3(BJ) against ωB97M-V": {"on_each_member's_sign": {"agree": 5, "disagree": 0}, "on_each_pair's_order": {"agree": 9, "disagree": 0, "too_close_to_tell": 1}, "mean_difference": 0.026, "mean_absolute_difference_as_percent_of_the_mean_size": 8.1, "mean_absolute_difference_in_changes_between_members_as_percent_of_their_mean_size": 10.6}, "CCSD(T) against ωB97M-V": {"on_each_member's_sign": {"agree": 5, "disagree": 0}, "on_each_pair's_order": {"agree": 9, "disagree": 0, "too_close_to_tell": 1}, "mean_difference": 0.046, "mean_absolute_difference_as_percent_of_the_mean_size": 6.9, "mean_absolute_difference_in_changes_between_members_as_percent_of_their_mean_size": 7.7}}}, {"quantity": "the threshold at 0 K of dissociative ionisation, in eV", "methods_and_checks": ["A threshold is the least energy that an electron has to bring for the parts at rest, with no barrier or resonance calculated, and a negative one means that the step gives out energy. Single points in PySCF, in a triple-zeta basis with diffuse functions (quadruple zeta for CCSD(T)), on ωB97X-D3(BJ) structures, with a shared spin–orbit shift and, unless the value is vertical, zero-point energy. A member may never have been made. Each ion has the lowest form that any start reached. Other isomers weren't searched for, and may lie lower. The check that follows covers only the members that are marked as within it. On 16 measured thresholds of dissociative ionisation (of halomethanes, three hydrides and three carbonyls), ωB97M-V is off by a mean of 0.25 eV (2.1%), which passes the limit of 3% that was set beforehand, as do its trends."], "members": [{"member": "e⁻ + MgCl(NCO) → Mg(NCO)⁺ + Cl + 2 e⁻", "ωB97M-V": 12.51, "PBE0-D3(BJ)": 12.52, "r²SCAN-D4": 12.53, "B2GP-PLYP-D3(BJ)": 12.5, "CCSD(T)": 12.52}, {"member": "e⁻ + AlCl(NCO) → Al(NCO)⁺ + Cl + 2 e⁻", "ωB97M-V": 12.1, "PBE0-D3(BJ)": 12.19, "r²SCAN-D4": 12.24, "B2GP-PLYP-D3(BJ)": 12.07, "CCSD(T)": 12.15}, {"member": "e⁻ + SiCl(NCO) → Si(NCO)⁺ + Cl + 2 e⁻", "ωB97M-V": 11.25, "PBE0-D3(BJ)": 11.44, "r²SCAN-D4": 11.51, "B2GP-PLYP-D3(BJ)": 11.25, "CCSD(T)": 11.32}, {"member": "e⁻ + SeCl(NCO) → Se(NCO)⁺ + Cl + 2 e⁻", "ωB97M-V": 11.52, "PBE0-D3(BJ)": 11.5, "r²SCAN-D4": 11.46, "B2GP-PLYP-D3(BJ)": 11.41, "CCSD(T)": 11.55}, {"member": "e⁻ + TeCl(NCO) → Te(NCO)⁺ + Cl + 2 e⁻", "ωB97M-V": 11.27, "PBE0-D3(BJ)": 11.24, "r²SCAN-D4": 11.19, "B2GP-PLYP-D3(BJ)": 11.15, "CCSD(T)": 11.27}], "agreement": {"margin": 0.05, "all methods": {"on_each_member's_sign": {"agree": 5, "disagree": 0}, "on_each_pair's_order": {"agree": 8, "disagree": 0, "too_close_to_tell": 2}}, "PBE0-D3(BJ) against ωB97M-V": {"on_each_member's_sign": {"agree": 5, "disagree": 0}, "on_each_pair's_order": {"agree": 9, "disagree": 0, "too_close_to_tell": 1}, "mean_difference": 0.048, "mean_absolute_difference_as_percent_of_the_mean_size": 0.6, "mean_absolute_difference_in_changes_between_members_as_percent_of_their_mean_size": 16.4}, "r²SCAN-D4 against ωB97M-V": {"on_each_member's_sign": {"agree": 5, "disagree": 0}, "on_each_pair's_order": {"agree": 8, "disagree": 0, "too_close_to_tell": 2}, "mean_difference": 0.056, "mean_absolute_difference_as_percent_of_the_mean_size": 1.0, "mean_absolute_difference_in_changes_between_members_as_percent_of_their_mean_size": 26.3}, "B2GP-PLYP-D3(BJ) against ωB97M-V": {"on_each_member's_sign": {"agree": 5, "disagree": 0}, "on_each_pair's_order": {"agree": 9, "disagree": 0, "too_close_to_tell": 1}, "mean_difference": -0.054, "mean_absolute_difference_as_percent_of_the_mean_size": 0.5, "mean_absolute_difference_in_changes_between_members_as_percent_of_their_mean_size": 10.1}, "CCSD(T) against ωB97M-V": {"on_each_member's_sign": {"agree": 5, "disagree": 0}, "on_each_pair's_order": {"agree": 9, "disagree": 0, "too_close_to_tell": 1}, "mean_difference": 0.032, "mean_absolute_difference_as_percent_of_the_mean_size": 0.3, "mean_absolute_difference_in_changes_between_members_as_percent_of_their_mean_size": 5.4}}}, {"quantity": "the threshold at 0 K of dissociative attachment, with the electron on what remains, in eV", "methods_and_checks": ["A threshold is the least energy that an electron has to bring for the parts at rest, with no barrier or resonance calculated, and a negative one means that the step gives out energy. Single points in PySCF, in a triple-zeta basis with diffuse functions (quadruple zeta for CCSD(T)), on ωB97X-D3(BJ) structures, with a shared spin–orbit shift and, unless the value is vertical, zero-point energy. A member may never have been made. Each ion has the lowest form that any start reached. Other isomers weren't searched for, and may lie lower. Thresholds of attachment aren't checked against measurements."], "members": [{"member": "e⁻ + MgCl(NCO) → Mg(NCO)⁻ + Cl", "ωB97M-V": 3.15, "PBE0-D3(BJ)": 3.05, "r²SCAN-D4": 3.25, "B2GP-PLYP-D3(BJ)": 3.13, "CCSD(T)": 3.07}, {"member": "e⁻ + AlCl(NCO) → Al(NCO)⁻ + Cl", "ωB97M-V": 2.81, "PBE0-D3(BJ)": 2.81, "r²SCAN-D4": 2.99, "B2GP-PLYP-D3(BJ)": 2.87, "CCSD(T)": 2.75}, {"member": "e⁻ + SiCl(NCO) → Si(NCO)⁻ + Cl", "ωB97M-V": 3.38, "PBE0-D3(BJ)": 3.04, "r²SCAN-D4": 3.02, "B2GP-PLYP-D3(BJ)": 3.17, "CCSD(T)": 3.12}, {"member": "e⁻ + SeCl(NCO) → Se(NCO)⁻ + Cl", "ωB97M-V": -0.07, "PBE0-D3(BJ)": 0.01, "r²SCAN-D4": 0.07, "B2GP-PLYP-D3(BJ)": -0.15, "CCSD(T)": -0.17}, {"member": "e⁻ + TeCl(NCO) → Te(NCO)⁻ + Cl", "ωB97M-V": 0.09, "PBE0-D3(BJ)": 0.17, "r²SCAN-D4": 0.23, "B2GP-PLYP-D3(BJ)": 0.06, "CCSD(T)": 0.03}], "agreement": {"margin": 0.05, "all methods": {"on_each_member's_sign": {"agree": 3, "disagree": 1, "too_close_to_tell": 1}, "on_each_pair's_order": {"agree": 8, "disagree": 1, "too_close_to_tell": 1}}, "PBE0-D3(BJ) against ωB97M-V": {"on_each_member's_sign": {"agree": 4, "disagree": 0, "too_close_to_tell": 1}, "on_each_pair's_order": {"agree": 9, "disagree": 0, "too_close_to_tell": 1}, "mean_difference": -0.056, "mean_absolute_difference_as_percent_of_the_mean_size": 6.3, "mean_absolute_difference_in_changes_between_members_as_percent_of_their_mean_size": 10.2}, "r²SCAN-D4 against ωB97M-V": {"on_each_member's_sign": {"agree": 4, "disagree": 1}, "on_each_pair's_order": {"agree": 8, "disagree": 1, "too_close_to_tell": 1}, "mean_difference": 0.04, "mean_absolute_difference_as_percent_of_the_mean_size": 9.7, "mean_absolute_difference_in_changes_between_members_as_percent_of_their_mean_size": 11.2}, "B2GP-PLYP-D3(BJ) against ωB97M-V": {"on_each_member's_sign": {"agree": 5, "disagree": 0}, "on_each_pair's_order": {"agree": 9, "disagree": 0, "too_close_to_tell": 1}, "mean_difference": -0.056, "mean_absolute_difference_as_percent_of_the_mean_size": 4.2, "mean_absolute_difference_in_changes_between_members_as_percent_of_their_mean_size": 6.0}, "CCSD(T) against ωB97M-V": {"on_each_member's_sign": {"agree": 4, "disagree": 0, "too_close_to_tell": 1}, "on_each_pair's_order": {"agree": 9, "disagree": 0, "too_close_to_tell": 1}, "mean_difference": -0.112, "mean_absolute_difference_as_percent_of_the_mean_size": 5.9, "mean_absolute_difference_in_changes_between_members_as_percent_of_their_mean_size": 4.4}}}]}